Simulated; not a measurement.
{"formula": "Ba6AgBi2I3", "space_group": "C2/m", "property": "plasma frequency and Fermi velocity", "method": {"name": "r²SCAN+rVV10", "program": "The DFT code and BoltzTraP2 26.3.1", "known_error": "In our tests on 28 metals, its plasma frequencies missed the measured ones by 13% in the median and were mostly too high, most of all in the magnets Fe and FeSn, at 1.7 and 2.6 times the measured."}, "notes": ["BoltzTraP2 interpolated the bands from 431 irreducible k-points. The sums over the Fermi surface are at 300 K, without spin–orbit coupling. The plasma frequency is Drude's, unscreened. All electrons are taken to have one mean free path λ, which isn't calculated. Correlations that make electrons heavier are left out.", "These are the figures of the magnetic order that is given, and can change much with that order."], "structure": {"cell": {"a": 21.885, "b": 5.025, "c": 10.049, "beta": 105.05}, "sites": [["Ba", "4i", 0.1569, 0, 0.0898], ["Ba", "4i", 0.1732, 0, 0.5693], ["Ba", "4i", 0.5, 0, 0.7642], ["Ag", "2a", 0, 0, 0], ["Bi", "4i", 0.3383, 0, 0.6731], ["I", "2c", 0, 0, 0.5], ["I", "4i", 0.328, 0, 0.1659]], "relaxed_in": "r²SCAN+rVV10", "starting_structure": "a calculated one from the Alexandria database"}, "values": {"plasma_frequency_eV": 1.07, "rms_fermi_velocity_1e5_m_per_s": 2.35, "resistivity_times_mean_free_path_1e-16_ohm_m2": 106, "lowest_plasma_frequency_eV": 0.72, "highest_plasma_frequency_eV": 1.48, "resistivity_times_mean_free_path_along_best_axis_1e-16_ohm_m2": 57.2, "resistivity_times_mean_free_path_along_worst_axis_1e-16_ohm_m2": 213}, "ground_state": {"method": "r²SCAN+rVV10", "program": "dft", "energy_above_hull_meV_per_atom": 41, "magnetic_order": "antiferromagnetic"}, "notes_on_the_results": {"notes": ["The plasma frequency is 1.48 eV along b, 0.83 at 3° from a and 0.72 at 3° from the normal to the ab plane, with a root mean square of 1.07. On their own k-mesh, these sums have 0.35 states per eV and atom at the Fermi level.", "The resistivity times λ is 57.2 × 10⁻¹⁶ Ω m² along b, 166 at 2° from a and 213 at 2° from the normal to the ab plane, with a harmonic mean of 106.", "The remaining notes are on the crystal's structure and ground state.", "Each spin is spread over several atoms or lies between them. The spin density's absolute value adds up to 1.50 μB per formula unit, and the moments within atomic spheres, without their signs, to 0.42. The state that counts as parallel spins has a net moment of 1.47 μB per formula unit. DFT often gives a metal weak moments that the real one lacks, so this one's may not be real."]}, "run_times": {"this_property": ["r²SCAN+rVV10 single point with band energies, 7 runs (24 atoms, 96 k-points, spin-polarised): from 2.2 min (bands at 28 k-points) to 13 min (bands at 431 k-points) on 16 vCPUs (Intel Xeon), summing to 55 min.", "BoltzTraP2, band interpolation and Boltzmann transport, 4 runs (24 atoms, 14 bands): from 2 s (28 irreducible k-points) to 4 s (431 irreducible k-points) on 16 vCPUs, summing to 11 s.", "Together these used 15 vCPU-hours."]}}